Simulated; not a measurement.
{"series": "On α-AlF₃(01-12) at its sixfold site, one Al atom takes one Me₂amd after another", "what_changes": "their number", "about": "These values are gathered from the members' own records, and the series may have further members that aren't given here. A pair of members is compared in the methods that have both. The methods disagree on it if two put it in opposite orders, each by more than any stated margin, and it's otherwise too close to tell if one is within that margin. Signs are counted likewise. A percentage is null where the mean size is within the margin. Agreement between methods doesn't show that they're right.", "quantities": [{"quantity": "the energy to take up the last ligand from its acid, in eV", "methods_and_checks": ["A model of a step in thermal atomic layer etching. Materials and reagents are varied systematically, so this pair needn't be a known or workable etch. Each value is the energy of its equation's right side less the left, so a large positive one is a very unfavourable step. What isn't in square brackets is a gas. Each gas is the one written molecule, though some would condense or form dimers, as those of Al and Ga do strongly. Plane-wave PAW DFT, with no zero-point terms. Learned potentials proposed the structures, r²SCAN+rVV10 converged them, and any other method is a single point on those. RPBE has no dispersion term, so can put a state that dispersion binds, as it does a large adsorbed molecule, far too high. This sort missed our check against the temperatures at which chlorosilanes and TiCl₄ begin to etch fluoride powders, which tests only an order. Over 17 cases, the energy of an atom's whole removal from one flat face in r²SCAN+rVV10 put 28 of 38 like pairs (74%) in the measured order, where the mark was 75% and chance gives 50%. Those cases rest on seven slabs, and no other ligand or sort of surface was tested. With two or more ligands on the atom, one search alone can miss a far lower form. "], "members": [{"member": "1", "note": "[surface] + H(Me₂amd) → [Al with 1 Me₂amd] + HF. Me₂amd is N,N'-dimethylacetamidinate.", "r²SCAN+rVV10": -0.95, "HSE06-D3(BJ)": -0.92, "rev-vdW-DF2": -0.82, "ωB97M-V": -1.0}, {"member": "2", "note": "[Al with 1 Me₂amd] + H(Me₂amd) → [Al with 2 Me₂amd] + HF. Me₂amd is N,N'-dimethylacetamidinate. By a learned potential, the surface with 2 Me₂amd on its Al atom and 2 F fewer is metastable by about 2.3 eV.", "r²SCAN+rVV10": 1.51, "HSE06-D3(BJ)": 1.63, "rev-vdW-DF2": 1.57, "RPBE": 3.2, "ωB97M-V": 1.33}, {"member": "3", "note": "[Al with 2 Me₂amd] + H(Me₂amd) → [Al with 3 Me₂amd] + HF. Me₂amd is N,N'-dimethylacetamidinate. By a learned potential, the surface with 2 Me₂amd on its Al atom and 2 F fewer is metastable by about 2.3 eV.", "r²SCAN+rVV10": 1.37, "HSE06-D3(BJ)": 1.17, "rev-vdW-DF2": 1.23, "ωB97M-V": 1.33}]}, {"quantity": "the energy for the atom to leave with its ligands, in eV", "methods_and_checks": ["A model of a step in thermal atomic layer etching. Materials and reagents are varied systematically, so this pair needn't be a known or workable etch. Each value is the energy of its equation's right side less the left, so a large positive one is a very unfavourable step. What isn't in square brackets is a gas. Each gas is the one written molecule, though some would condense or form dimers, as those of Al and Ga do strongly. Plane-wave PAW DFT, with no zero-point terms. Learned potentials proposed the structures, r²SCAN+rVV10 converged them, and any other method is a single point on those. RPBE has no dispersion term, so can put a state that dispersion binds, as it does a large adsorbed molecule, far too high. This sort missed our check against the temperatures at which chlorosilanes and TiCl₄ begin to etch fluoride powders, which tests only an order. Over 17 cases, the energy of an atom's whole removal from one flat face in r²SCAN+rVV10 put 28 of 38 like pairs (74%) in the measured order, where the mark was 75% and chance gives 50%. Those cases rest on seven slabs, and no other ligand or sort of surface was tested. With two or more ligands on the atom, one search alone can miss a far lower form. "], "members": [{"member": "1", "note": "[Al with 1 Me₂amd] → [vacancy] + AlF₂(Me₂amd). In r²SCAN+rVV10 the vacancy can heal by 0.8 eV.", "r²SCAN+rVV10": 6.3, "HSE06-D3(BJ)": 5.74, "rev-vdW-DF2": 5.27, "RPBE": 2.84, "ωB97M-V": 6.13}, {"member": "2", "note": "[Al with 2 Me₂amd] → [vacancy] + AlF(Me₂amd)₂. By a learned potential, the surface with 2 Me₂amd on its Al atom and 2 F fewer is metastable by about 2.3 eV. In r²SCAN+rVV10 the vacancy can heal by 0.8 eV.", "r²SCAN+rVV10": 5.4, "HSE06-D3(BJ)": 4.66, "rev-vdW-DF2": 4.31, "ωB97M-V": 5.41}, {"member": "3", "note": "[Al with 3 Me₂amd] → [vacancy] + Al(Me₂amd)₃. By a learned potential, the surface with 3 Me₂amd on its Al atom and 3 F fewer is metastable by about 1.4 eV. In r²SCAN+rVV10 the vacancy can heal by 0.8 eV.", "r²SCAN+rVV10": 4.76, "HSE06-D3(BJ)": 4.16, "rev-vdW-DF2": 3.76, "ωB97M-V": 4.81}]}, {"quantity": "the energy of the whole removal from this site, in eV", "methods_and_checks": ["A model of a step in thermal atomic layer etching. Materials and reagents are varied systematically, so this pair needn't be a known or workable etch. Each value is the energy of its equation's right side less the left, so a large positive one is a very unfavourable step. What isn't in square brackets is a gas. Each gas is the one written molecule, though some would condense or form dimers, as those of Al and Ga do strongly. Plane-wave PAW DFT, with no zero-point terms. Learned potentials proposed the structures, r²SCAN+rVV10 converged them, and any other method is a single point on those. RPBE has no dispersion term, so can put a state that dispersion binds, as it does a large adsorbed molecule, far too high. This sort missed our check against the temperatures at which chlorosilanes and TiCl₄ begin to etch fluoride powders, which tests only an order. Over 17 cases, the energy of an atom's whole removal from one flat face in r²SCAN+rVV10 put 28 of 38 like pairs (74%) in the measured order, where the mark was 75% and chance gives 50%. Those cases rest on seven slabs, and no other ligand or sort of surface was tested. With two or more ligands on the atom, one search alone can miss a far lower form. "], "members": [{"member": "1", "note": "[surface] + H(Me₂amd) → [vacancy] + AlF₂(Me₂amd) + HF. In r²SCAN+rVV10 the vacancy can heal by 0.8 eV.", "r²SCAN+rVV10": 5.35, "HSE06-D3(BJ)": 4.82, "rev-vdW-DF2": 4.46, "RPBE": 3.07, "ωB97M-V": 5.13}, {"member": "2", "note": "[surface] + 2 H(Me₂amd) → [vacancy] + AlF(Me₂amd)₂ + 2 HF. In r²SCAN+rVV10 the vacancy can heal by 0.8 eV.", "r²SCAN+rVV10": 5.96, "HSE06-D3(BJ)": 5.37, "rev-vdW-DF2": 5.06, "RPBE": 3.85, "ωB97M-V": 5.74}, {"member": "3", "note": "[surface] + 3 H(Me₂amd) → [vacancy] + Al(Me₂amd)₃ + 3 HF. In r²SCAN+rVV10 the vacancy can heal by 0.8 eV.", "r²SCAN+rVV10": 6.7, "HSE06-D3(BJ)": 6.03, "rev-vdW-DF2": 5.74, "RPBE": 4.87, "ωB97M-V": 6.47}], "agreement": {"margin": 0.03, "all methods but RPBE": {"on_each_member's_sign": {"agree": 3, "disagree": 0}, "on_each_pair's_order": {"agree": 3, "disagree": 0}}, "all methods": {"on_each_member's_sign": {"agree": 3, "disagree": 0}, "on_each_pair's_order": {"agree": 3, "disagree": 0}}, "HSE06-D3(BJ) against r²SCAN+rVV10": {"on_each_member's_sign": {"agree": 3, "disagree": 0}, "on_each_pair's_order": {"agree": 3, "disagree": 0}, "mean_difference": -0.597, "mean_absolute_difference_as_percent_of_the_mean_size": 9.9, "mean_absolute_difference_in_changes_between_members_as_percent_of_their_mean_size": 10.4}, "rev-vdW-DF2 against r²SCAN+rVV10": {"on_each_member's_sign": {"agree": 3, "disagree": 0}, "on_each_pair's_order": {"agree": 3, "disagree": 0}, "mean_difference": -0.917, "mean_absolute_difference_as_percent_of_the_mean_size": 15.3, "mean_absolute_difference_in_changes_between_members_as_percent_of_their_mean_size": 5.2}, "ωB97M-V against r²SCAN+rVV10": {"on_each_member's_sign": {"agree": 3, "disagree": 0}, "on_each_pair's_order": {"agree": 3, "disagree": 0}, "mean_difference": -0.223, "mean_absolute_difference_as_percent_of_the_mean_size": 3.7, "mean_absolute_difference_in_changes_between_members_as_percent_of_their_mean_size": 0.7}, "RPBE against r²SCAN+rVV10": {"on_each_member's_sign": {"agree": 3, "disagree": 0}, "on_each_pair's_order": {"agree": 3, "disagree": 0}, "mean_difference": -2.07, "mean_absolute_difference_as_percent_of_the_mean_size": 34.5, "mean_absolute_difference_in_changes_between_members_as_percent_of_their_mean_size": 33.3}}}, {"quantity": "the energy of the whole removal from the bulk crystal, in eV", "methods_and_checks": ["A model of a step in thermal atomic layer etching. Materials and reagents are varied systematically, so this pair needn't be a known or workable etch. Each value is the energy of its equation's right side less the left, so a large positive one is a very unfavourable step. What isn't in square brackets is a gas. Each gas is the one written molecule, though some would condense or form dimers, as those of Al and Ga do strongly. Plane-wave PAW DFT, with no zero-point terms. Learned potentials proposed the structures, r²SCAN+rVV10 converged them, and any other method is a single point on those. RPBE has no dispersion term, so can put a state that dispersion binds, as it does a large adsorbed molecule, far too high. This sort missed our check against the temperatures at which chlorosilanes and TiCl₄ begin to etch fluoride powders, which tests only an order. Over 17 cases, the energy of an atom's whole removal from one flat face in r²SCAN+rVV10 put 28 of 38 like pairs (74%) in the measured order, where the mark was 75% and chance gives 50%. Those cases rest on seven slabs, and no other ligand or sort of surface was tested. With two or more ligands on the atom, one search alone can miss a far lower form. "], "members": [{"member": "1", "note": "[Al's share of the crystal] + H(Me₂amd) → AlF₂(Me₂amd) + HF.", "r²SCAN+rVV10": 3.02, "HSE06-D3(BJ)": 2.66, "rev-vdW-DF2": 2.47, "RPBE": 1.56, "ωB97M-V": 2.86}, {"member": "2", "note": "[Al's share of the crystal] + 2 H(Me₂amd) → AlF(Me₂amd)₂ + 2 HF.", "r²SCAN+rVV10": 3.63, "HSE06-D3(BJ)": 3.2, "rev-vdW-DF2": 3.08, "RPBE": 2.34, "ωB97M-V": 3.47}, {"member": "3", "note": "[Al's share of the crystal] + 3 H(Me₂amd) → Al(Me₂amd)₃ + 3 HF.", "r²SCAN+rVV10": 4.37, "HSE06-D3(BJ)": 3.87, "rev-vdW-DF2": 3.76, "RPBE": 3.36, "ωB97M-V": 4.2}], "agreement": {"margin": 0.03, "all methods but RPBE": {"on_each_member's_sign": {"agree": 3, "disagree": 0}, "on_each_pair's_order": {"agree": 3, "disagree": 0}}, "all methods": {"on_each_member's_sign": {"agree": 3, "disagree": 0}, "on_each_pair's_order": {"agree": 3, "disagree": 0}}, "HSE06-D3(BJ) against r²SCAN+rVV10": {"on_each_member's_sign": {"agree": 3, "disagree": 0}, "on_each_pair's_order": {"agree": 3, "disagree": 0}, "mean_difference": -0.43, "mean_absolute_difference_as_percent_of_the_mean_size": 11.7, "mean_absolute_difference_in_changes_between_members_as_percent_of_their_mean_size": 10.4}, "rev-vdW-DF2 against r²SCAN+rVV10": {"on_each_member's_sign": {"agree": 3, "disagree": 0}, "on_each_pair's_order": {"agree": 3, "disagree": 0}, "mean_difference": -0.57, "mean_absolute_difference_as_percent_of_the_mean_size": 15.5, "mean_absolute_difference_in_changes_between_members_as_percent_of_their_mean_size": 4.4}, "ωB97M-V against r²SCAN+rVV10": {"on_each_member's_sign": {"agree": 3, "disagree": 0}, "on_each_pair's_order": {"agree": 3, "disagree": 0}, "mean_difference": -0.163, "mean_absolute_difference_as_percent_of_the_mean_size": 4.4, "mean_absolute_difference_in_changes_between_members_as_percent_of_their_mean_size": 0.7}, "RPBE against r²SCAN+rVV10": {"on_each_member's_sign": {"agree": 3, "disagree": 0}, "on_each_pair's_order": {"agree": 3, "disagree": 0}, "mean_difference": -1.25, "mean_absolute_difference_as_percent_of_the_mean_size": 34.1, "mean_absolute_difference_in_changes_between_members_as_percent_of_their_mean_size": 33.3}}}]}